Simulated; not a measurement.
{"formula": "Ba2MnAlTe5", "space_group": "Cmc2_1", "property": "magnetic ground state among collinear orders", "method": {"name": "r²SCAN+rVV10", "program": "dft", "known_error": "On metals of V to Ni other than oxides and halides in our tests, it told rightly whether a magnet has a net moment or is an antiferromagnet in 82 of 96, made strong magnets' net moments 14% too large on average, and gave moments to 13 of 22 that have no magnetic order. Its competing phases and elements may have used any of our builds. Put on one zero, their energies agreed within 0.13 meV per atom in nine of ten, but about one magnetic run in fifty ended in another state."}, "notes": ["The moments are spins alone, and a site's is that within a sphere whose radius is about 0.4 of its atom's shortest bond.", "A label such as Te2 counts that element's sites, in the structure's order.", "The values with spin–orbit coupling rest on a further run, with no atom moved and the spins started along c. All the others leave it out.", "The polarisation is averaged over about 0.1 eV.", "In our tests, without rVV10, r²SCAN made most magnetic metals' net moments too large, a few by over half. A weak moment can be several times too large, and even a large one may not be real."], "caution": "Some of these results are doubtful; see the notes after them.", "values": {"magnetic_order": "ferromagnetic", "kind_of_order_is_decided_in_this_method": false, "net_moment_μB_per_formula_unit": 4.0, "magnetisation_T": 0.15, "site_moments_μB": {"Mn": 4.19, "Te2": -0.16, "Te3": -0.13}, "spin_polarisation_at_fermi_level_percent": 98, "whole_band_gap_of_the_insulating_spin_eV": 1.45, "with_spin_orbit": {"sizes_of_spin_moments_μB": {"Mn": 4.2, "Te": {"from": 0.0, "to": 0.15}}, "net_spin_moment_μB_per_formula_unit": 4.06}, "without_it_on_the_same_k_points": {"sizes_of_spin_moments_μB": {"Mn": 4.19, "Te": {"from": 0.0, "to": 0.16}}, "net_spin_moment_μB_per_formula_unit": 4.0}, "list_of_orders": [{"order": "parallel spins", "energy_meV_per_magnetic_atom": 0}, {"order": "spins opposed in none of the Mn–Mn pairs at 4.34 Å, none at 7.16 Å and all at 10.74 Å", "energy_meV_per_magnetic_atom": 1.8}, {"order": "spins opposed in none of the Mn–Mn pairs at 4.34 Å, half at 7.16 Å and none at 10.74 Å", "energy_meV_per_magnetic_atom": 7.9}, {"order": "spins opposed in none of the Mn–Mn pairs at 4.34 Å, half at 7.16 Å and half at 10.74 Å", "energy_meV_per_magnetic_atom": 8.0}, {"order": "spins opposed in all of the Mn–Mn pairs at 4.34 Å, half at 7.16 Å and half at 10.74 Å", "energy_meV_per_magnetic_atom": 31}]}, "structure": {"cell": {"a": 4.339, "b": 21.03, "c": 13.47}, "sites": [["Ba", "4a", 0, 0.1185, 0], ["Ba", "4a", 0, 0.1177, 0.3791], ["Mn", "4a", 0, 0.2242, 0.6539], ["Al", "4a", 0, 0.4334, 0.2294], ["Te", "4a", 0, 0.0416, 0.6233], ["Te", "4a", 0, 0.2846, 0.0212], ["Te", "4a", 0, 0.3099, 0.2813], ["Te", "4a", 0, 0.3518, 0.6885], ["Te", "4a", 0, 0.4903, 0.3981]], "relaxed_in": "r²SCAN+rVV10", "starting_structure": "a calculated one from the Alexandria database"}, "ground_state": {"method": "r²SCAN+rVV10", "program": "dft", "energy_above_hull_meV_per_atom": 74}, "notes_on_the_results": {"notes": ["By their coarse meshes of k-points, the list's energies can be several meV off.", "The crystal's relaxation moved far from the starting structure.", "The magnetic order is undecided, since the lowest states are too close to rank with confidence. One of them has opposed spins and no net moment, and the values are for another.", "This is the lowest state found from eight collinear starts. The list's distances and energies, per Mn, are from rougher runs with fewer k-points, on the structure relaxed from parallel spins. With the full k-points, and relaxed only where that promised a gain, the best other state lies 2.4 meV per Mn higher. The list leaves out further states, from +8.3 up.", "It is a half-metal, with its gap in the minority spin."]}}